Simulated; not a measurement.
{"formula": "IrCu7Zn4", "space_group": "P-1", "property": "plasma frequency and Fermi velocity", "method": {"name": "r²SCAN", "program": "The DFT code and BoltzTraP2 26.3.1", "known_error": "In our tests on 28 metals, its plasma frequencies missed the measured ones by 13% in the median and were mostly too high, most of all in the magnets Fe and FeSn, at 1.7 and 2.6 times the measured."}, "notes": ["BoltzTraP2 interpolated the bands from 5545 irreducible k-points. The sums over the Fermi surface are at 300 K, without spin–orbit coupling. The plasma frequency is Drude's, unscreened. All electrons are taken to have one mean free path λ, which isn't calculated. Correlations that make electrons heavier are left out."], "structure": {"cell": {"a": 4.53, "b": 5.176, "c": 6.895, "alpha": 101.04, "beta": 96.08, "gamma": 107.85}, "sites": [["Ir", "1a", 0, 0, 0], ["Cu", "1c", 0, 0.5, 0], ["Cu", "2i", 0.0011, 0.1723, 0.667], ["Cu", "2i", 0.497, 0.9129, 0.1717], ["Cu", "2i", 0.4985, 0.2459, 0.5006], ["Zn", "2i", 0.0022, 0.3245, 0.3383], ["Zn", "2i", 0.4958, 0.584, 0.8316]], "relaxed_in": "r²SCAN", "starting_structure": "a calculated one from the Alexandria database"}, "values": {"plasma_frequency_eV": 5.04, "rms_fermi_velocity_1e5_m_per_s": 6.4, "resistivity_times_mean_free_path_1e-16_ohm_m2": 13.3, "lowest_plasma_frequency_eV": 4.13, "highest_plasma_frequency_eV": 5.64, "resistivity_times_mean_free_path_along_best_axis_1e-16_ohm_m2": 10.7, "resistivity_times_mean_free_path_along_worst_axis_1e-16_ohm_m2": 19.4}, "ground_state": {"method": "r²SCAN", "program": "dft", "energy_above_hull_meV_per_atom": 55, "magnetic_order": "none"}, "notes_on_the_results": {"notes": ["The plasma frequency is 5.64 eV at 6° from [10−1], 5.23 at 25° from the normal to the bc plane and 4.13 at 7° from b, with a root mean square of 5.04. On their own k-mesh, these sums have 0.29 states per eV and atom at the Fermi level.", "The resistivity times λ is 10.7 × 10⁻¹⁶ Ω m² at 8° from [10−1], 12.5 at 26° from [111] and 19.4 along b, with a harmonic mean of 13.3."]}, "run_times": {"this_property": ["r²SCAN single point with band energies, 15 runs (12 atoms, 315 k-points): from 19 s (bands at 749 k-points) to 69 s (bands at 792 k-points) on 16 vCPUs, summing to 7.1 min.", "BoltzTraP2, band interpolation and Boltzmann transport, 3 runs (12 atoms, 6 bands): from 6 s (242 irreducible k-points) to 17 s (1,924 irreducible k-points) on 4 vCPUs (AMD EPYC), summing to 32 s.", "BoltzTraP2, band interpolation and Boltzmann transport (12 atoms, 6 bands, 5,545 irreducible k-points): 61 s on 32 vCPUs (Intel Xeon).", "Together these used 2.5 vCPU-hours."]}}